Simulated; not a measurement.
{"formula": "La2RhAgC", "space_group": "P4/mmm", "property": "plasma frequency and Fermi velocity", "method": {"name": "r²SCAN", "program": "The DFT code and BoltzTraP2 26.3.1", "known_error": "In our tests on 28 metals, its plasma frequencies missed the measured ones by 13% in the median and were mostly too high, most of all in the magnets Fe and FeSn, at 1.7 and 2.6 times the measured."}, "notes": ["BoltzTraP2 interpolated the bands from 1125 irreducible k-points. The sums over the Fermi surface are at 300 K, without spin–orbit coupling. The plasma frequency is Drude's, unscreened. All electrons are taken to have one mean free path λ, which isn't calculated. Correlations that make electrons heavier are left out."], "structure": {"cell": {"a": 5.375, "c": 3.88}, "sites": [["La", "2e", 0, 0.5, 0.5], ["Rh", "1a", 0, 0, 0], ["Ag", "1c", 0.5, 0.5, 0], ["C", "1b", 0, 0, 0.5]], "relaxed_in": "r²SCAN", "starting_structure": "a calculated one from the Alexandria database"}, "values": {"plasma_frequency_eV": 3.82, "rms_fermi_velocity_1e5_m_per_s": 5.71, "resistivity_times_mean_free_path_1e-16_ohm_m2": 20.0, "lowest_plasma_frequency_eV": 3.65, "highest_plasma_frequency_eV": 4.12, "resistivity_times_mean_free_path_along_best_axis_1e-16_ohm_m2": 17.9, "resistivity_times_mean_free_path_along_worst_axis_1e-16_ohm_m2": 21.2}, "ground_state": {"method": "r²SCAN", "program": "dft", "energy_above_hull_meV_per_atom": 87, "magnetic_order": "none"}, "notes_on_the_results": {"notes": ["The plasma frequency is 3.65 eV in the ab plane and 4.12 along c, with a root mean square of 3.82. On their own k-mesh, these sums have 0.38 states per eV and atom at the Fermi level.", "The resistivity times λ is 21.2 × 10⁻¹⁶ Ω m² in the ab plane and 17.9 along c, with a harmonic mean of 20.0."]}, "run_times": {"this_property": ["r²SCAN single point with band energies, 5 runs (5 atoms, 350 k-points): from 9 s (bands at 180 k-points) to 25 s (bands at 320 k-points) on 4 vCPUs (AMD EPYC), summing to 81 s.", "r²SCAN single point with band energies, 2 runs (5 atoms, 350 k-points): 7 s (bands at 441 k-points) and 11 s (bands at 1,125 k-points) on 16 vCPUs (AMD EPYC).", "BoltzTraP2, band interpolation and Boltzmann transport, 4 runs (5 atoms, 4 bands): from 5 s (80 irreducible k-points) to 9 s (1,125 irreducible k-points) on 4 vCPUs (Intel Xeon), summing to 25 s.", "Together these used 12 vCPU-minutes."]}}